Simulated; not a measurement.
{"formula": "Sr2HfVO6", "space_group": "C2/m", "property": "electric field gradients and quadrupole couplings", "method": {"name": "r²SCAN+U (U = 1 eV on V)", "program": "dft", "known_error": "In our tests on 74 crystals, none a known magnet or with a U, 83 quadrupole couplings lay typically 10% from the measured ones, but small ones can be far off, and in four salts with nearly degenerate d orbitals Fe's Mössbauer splittings were mostly 1.6 to 3 times too large."}, "notes": ["The gradients are for atoms at rest. Vzz is the tensor's principal value of largest size. A coupling is the size of eQVzz/h, for the isotope's tabulated quadrupole moment Q (Stone, IAEA, INDC(NDS)-0833, 2021). A site's number counts its element's sites in the structure's order.", "Spin–orbit coupling is left out, which can move the gradients at and beside Hf. In our tests it moved some heavy elements' by next to nothing, and Bi's in Bi₂Se₃ by over half.", "The gradients are those of the magnetic state, whose order, uneven filling of the orbitals or slight distortion can give a site a gradient or an asymmetry that the structure's symmetry forbids. Where it makes a site's atoms differ, the largest is given. An NQR line leaves out the hyperfine field of that order, which would split it.", "The remaining notes are on the crystal's structure and ground state.", "r²SCAN+U can choose the wrong magnetic order, or give one to a crystal that really has none.", "A U can give moments to a compound with one d electron that really has none, as it does the metal SrVO₃, and VO₂, whose ions really pair."], "caution": "Some of these results are doubtful; see the notes after them.", "values": {"sites": {"Sr": {"Vzz_1e21_V_per_m2": -2.79, "asymmetry": 0.67, "isotope": "87Sr", "quadrupole_coupling_size_MHz": 20.6, "highest_NQR_line_MHz": 3.3}, "Hf": {"Vzz_1e21_V_per_m2": 8.64, "asymmetry": 0.24, "isotope": "177Hf", "quadrupole_coupling_size_MHz": 704, "highest_NQR_line_MHz": 150}, "V": {"Vzz_1e21_V_per_m2": 5.9, "asymmetry": 0.16, "Vzz_axis": "at 13° to its shortest bond (to O)", "isotope": "51V", "quadrupole_coupling_size_MHz": 7.42, "highest_NQR_line_MHz": 1.59}, "O1": {"Vzz_1e21_V_per_m2": 2.08, "asymmetry": 0.94, "isotope": "17O", "quadrupole_coupling_size_MHz": 1.29, "highest_NQR_line_MHz": 0.345}, "O2": {"Vzz_1e21_V_per_m2": 2.47, "asymmetry": 0.63, "isotope": "17O", "quadrupole_coupling_size_MHz": 1.53, "highest_NQR_line_MHz": 0.43}, "O3": {"Vzz_1e21_V_per_m2": 1.38, "asymmetry": 0.25, "isotope": "17O", "quadrupole_coupling_size_MHz": 0.856, "highest_NQR_line_MHz": 0.254}}}, "structure": {"cell": {"a": 7.81, "b": 8.077, "c": 5.576, "beta": 134.39}, "sites": [["Sr", "4g", 0, 0.2492, 0], ["Hf", "2c", 0, 0, 0.5], ["V", "2d", 0, 0.5, 0.5], ["O", "4h", 0, 0.2549, 0.5], ["O", "4i", 0.2183, 0, 0.0109], ["O", "4i", 0.3004, 0, 0.5739]], "relaxed_in": "r²SCAN+U (U = 1 eV on V)", "starting_structure": "a calculated one from the Alexandria database"}, "ground_state": {"method": "r²SCAN+U", "program": "dft", "energy_above_hull_meV_per_atom": 22, "magnetic_order": "antiferromagnetic"}, "notes_on_the_results": {"notes": ["By Löwdin's projections, V's d orbitals hold 3.12 electrons, and dxy + dx²−y² − (dxz + dyz)/2 − dz² is +0.62, with z along the axis of Vzz. These counts move charge from anions to cations, so they compare only between sites with like neighbours, and to about 0.03 electron. A positive imbalance makes Vzz more positive, but uneven p orbitals, which aren't counted, often outweigh it.", "Where the asymmetry is near 1, Vzz's sign and axis say little.", "The remaining notes are on the crystal's structure and ground state.", "The crystal's relaxation began in space group P-1 with 10 atoms in the primitive cell, and ended within 0.03 Å of the higher symmetry of space group C2/m.", "The electrons with a U may settle in several states, and this is the lowest that a search found in this cell."]}, "run_times": {"this_property": ["r²SCAN+U single point with electric field gradients (20 atoms, 196 k-points, spin-polarised): 75 s on 16 vCPUs (AMD EPYC).", "r²SCAN+U single point (20 atoms, 196 k-points, spin-polarised): 90 s on 16 vCPUs (AMD EPYC).", "Together these used 44 vCPU-minutes."]}}